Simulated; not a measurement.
{"formula": "Ag2ZrSe3", "space_group": "P1", "property": "Bader charges", "method": {"name": "r²SCAN, with Bader's analysis of the density", "program": "our DFT code", "known_error": "In our tests on over 100 crystals, our DFT code's and VASP's mean charges of an element differed by 0.01 e in the median, and by about 0.3 e at most, in perchlorates, where our DFT code's match a calculation with all the electrons."}, "notes": ["Sites are numbered by element in the order of the structure's list, and are given only where an element's atoms differ by 0.05 e or more.", "A Bader charge is not an oxidation state: in a salt it's usually smaller, and in an alloy it also counts how the atoms share the space.", "Our own script averages the atoms' charges, and gives any maximum of the density on a bond between two like atoms of a non-metal or metalloid to those atoms.", "The remaining notes are on the crystal's structure and ground state.", "r²SCAN puts Cu's and Ag's filled d levels too high, so such a compound's gap is typically 0.6 to 1.1 eV too narrow, and can close."], "structure": {"cell": {"a": 6.823, "b": 6.892, "c": 6.92, "alpha": 60.69, "beta": 84.56, "gamma": 77.13}, "sites": [["Ag", "1a", 0, 0, 0], ["Ag", "1a", 0.0149, 0.2776, 0.4744], ["Ag", "1a", 0.0647, 0.67, 0.5251], ["Ag", "1a", 0.1977, 0.5404, 0.9942], ["Zr", "1a", 0.5509, 0.7915, 0.3561], ["Zr", "1a", 0.5899, 0.1037, 0.7029], ["Se", "1a", 0.3153, 0.8906, 0.6396], ["Se", "1a", 0.3217, 0.137, 0.0111], ["Se", "1a", 0.3599, 0.4833, 0.3625], ["Se", "1a", 0.7516, 0.4156, 0.7131], ["Se", "1a", 0.7848, 0.0509, 0.3704], ["Se", "1a", 0.7858, 0.7203, 0.0311]], "relaxed_in": "r²SCAN", "starting_structure": "a calculated one from the Alexandria database"}, "values": {"mean_charges_e": {"Ag": 0.34, "Zr": 2.04, "Se": -0.91}, "charges_of_unlike_sites_e": {"Se1": -0.92, "Se2": -0.92, "Se3": -0.89, "Se4": -0.88, "Se5": -0.93, "Se6": -0.91}, "mean_basin_volumes_Å3": {"Ag": 19.8, "Zr": 13.7, "Se": 28.3}}, "ground_state": {"method": "r²SCAN", "program": "our DFT code", "energy_above_hull_meV_per_atom": 48, "magnetic_order": "none"}, "run_times": {"this_property": ["Our DFT code, r²SCAN single point with Bader charges (12 atoms, 180 k-points): 26 s on 16 vCPUs (AMD EPYC)."]}}